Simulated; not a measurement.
{"material": "anatase TiO₂ with 1 B for Ti and 1 interstitial H in 8 formula units, in the lowest arrangement found, stress-free", "wanted": "its permittivity, soft modes and gap, as a capacitor's dielectric", "series": ["anatase TiO₂ with 1 M for Ti and 1 interstitial H in 8 formula units, in the lowest arrangement found, stress-free: M changes", "anatase TiO₂ with n times 1 B for Ti and 1 interstitial H, in the lowest arrangement found, stress-free: the share changes", "anatase TiO₂ with 1 B for Ti in 8 formula units, made neutral, in the lowest arrangement found, stress-free: what makes it neutral changes"], "method": "Plane-wave PAW DFT in VASP 6.6.1 (a patched build, r10), at 0 K and without spin, in a neutral periodic cell, Ti₇BHO₁₆. It has a cutoff of 600 eV, mostly the GW potentials, a correction for Pulay stress, and 8 k-points, moved a quarter of a step off Γ. The learned potential PET-MAD relaxed all 6 distinct arrangements of the added and missing atoms. It then searched for distortions from 190 shaken starts, and PBEsol relaxed its lowest 5 minima and went on from the lowest. The arrangements had two searches, of which the second and longer favoured symmetric ones, and replaced the first only if PBEsol put it 3 meV per formula unit lower. Each functional relaxed the atoms and the lattice itself, and went on downhill wherever a vibration at Γ was unstable, alone or with a strain, whose stiffness was taken from the learned potential. So only distortions with this cell's period were tried. Force constants are by central differences: along all 72 directions in PBEsol, and along the soft and polar ones (17 in r²SCAN+rVV10 and 24 in the LDA) in the others, with PBEsol's between the rest. Optical permittivities and Born charges are by perturbation theory, which VASP doesn't have for meta-GGAs. So each permittivity that is labelled r²SCAN+rVV10 has that functional's structure and forces, but PBEsol's optical part and Born charges on that structure. For fields of 1 MV/cm, the atoms are relaxed at fixed strain under the field's forces on their zero-field Born charges, with the symmetry that the field leaves. Gaps are on a finer mesh through Γ. A hybrid's is for the r²SCAN+rVV10 structure, as PBEsol's gap there plus the hybrid's change from it on a coarse mesh. The dielectric-dependent hybrid is PBE0 with its share of exact exchange set to 1 over PBEsol's mean optical permittivity there.", "definitions": "Permittivities are relative and at fixed strain, for one domain with classical ions at 0 K, and have no part from moving walls, hopping defects or carriers. a, b and c are the conventional axes of the ideal anatase structure, as this cell deforms them. Where it shears them, values along a, b and c are along the three perpendicular directions that lie nearest to them. A mean is a third of the trace. A numerical range is for every force constant being 0.1 eV/Å² stiffer or softer, and a permittivity is given as over a value where a direction that carries a dipole is too flat to resolve. The permittivity between two fields is the change in electric displacement over the change in field, each applied to the relaxed cell. An axis's soft mode is the lowest transverse vibration that gives at least a tenth of the ions' permittivity along it, or else the one that gives most. Where several give about a tenth, a slight change in the forces can change which that is. A negative frequency is an imaginary one. A polar distortion is one that allows a polarisation which the ions on their ideal sites wouldn't, and may be only a dopant's off-centring. Shifts are from the nearest ideal sites, less the anions' mean shift. Their polarisation has no part from the electrons, and includes that of the atoms that move around a dopant or vacancy, which isn't ferroelectricity. Space groups hold within 0.012 Å, and coordinations are Hoppe's effective ones. A cell's framework is the bonds of the cations on Ti's sites, up to 1.3 times each one's mean length. The cell counts as its phase while it keeps most of the ideal framework's bonds, gains few others, and keeps roughly its shape, so it may be tilted, distorted, or rebuilt around a dopant.", "known_errors": ["Against measurements, where the first method is judged by marks that were set beforehand. In these checks alone, a cell with any polar distortion counts as having a 1/ε of 0, since none of the measured crystals is ferroelectric.", "1/ε of rutile, anatase, SnO₂ and GeO₂ at room temperature, in r²SCAN+rVV10, PBEsol and the LDA: 7 values are off by a mean 27%, 31% and 21%, or with signs −23%, −31% and −19% (mark 20%). That misses.", "1/ε of rutile, titanates and BaZrO₃ under 50 K, in r²SCAN+rVV10, PBEsol and the LDA: 6 values are off by a mean 32%, 49% and 31%, or with signs −27%, −49% and −2.7% (mark 20%). That misses.", "1/ε between undoped oxides or their axes, in r²SCAN+rVV10, PBEsol and the LDA: 20 changes are off by 23%, 24% and 26% of their mean size (mark 50%); the sign is right in 20, 20 and 20 of 20 (mark 80%). That passes. Scored again afterwards, with each polar cell's own permittivity: 20 changes are off by 24%, 26% and 26% of their mean size; the sign is right in 20, 19 and 20 of 20.", "1/ε with doping or alloying, in rutile, perovskites and MgO, where Al in rutile has only a sign, in r²SCAN+rVV10, PBEsol and the LDA: 7 changes are off by 132%, 122% and 136% of their mean size (mark 50%); the sign is right in 8, 5 and 7 of 10 (mark 80%). That misses. Scored again afterwards, with each polar cell's own permittivity: 7 changes are off by 62%, 72% and 63% of their mean size; the sign is right in 8, 6 and 7 of 10.", "SrTiO₃'s permittivity between ±1 MV/cm at room temperature, from a fit that is probably extrapolated, and which of two directions in rutile a field lowers more, in r²SCAN+rVV10, PBEsol and the LDA: 1 value is off by 39%, 54% and 17%, or with signs 39%, 54% and 17% (mark 30%); the sign is right in 1, 1 and 1 of 1 (mark 100%). That misses.", "Undoped oxides' soft modes at room temperature, in r²SCAN+rVV10, PBEsol and the LDA: 11 values are off by a mean 17%, 27% and 15%, or with signs −14%, −27% and −9% (mark 15%). That misses.", "Undoped oxides' lattice constants at room temperature, in r²SCAN+rVV10, PBEsol and the LDA: 12 values are off by a mean 0.2%, 0.3% and 1.2%, or with signs −0.2%, −0.3% and −1.2% (mark 0.5%). That passes.", "Undoped oxides' optical permittivity, which for the first method is PBEsol's on its structure, in r²SCAN+rVV10, PBEsol and the LDA: 7 values are off by a mean 15%, 16% and 15%, or with signs 15%, 16% and 15% (mark 10%). That misses.", "Undoped oxides' gaps, mostly optical ones, in HSE06, the dielectric-dependent hybrid, r²SCAN+rVV10, PBEsol and the LDA: 18 values are off by a mean 8%, 6%, 29%, 42% and 40%, or with signs −2.6%, 3.0%, −29%, −42% and −40% (mark 10%); 11 changes are off by 38%, 20%, 38%, 48% and 43% of their mean size (mark 50%); the sign is right in 10, 11, 10, 9 and 10 of 11 (mark 80%). That passes.", "A ferroelectric cell's permittivity is that of one frozen domain. So a dopant or strain that makes it more polar can lower it here, and yet raise it at room temperature, by bringing the Curie point nearer. No such permittivity has a check against measurements.", "A finer k-mesh moved a soft mode's force constant by up to 0.1 eV/Å² in rutile, anatase and SrTiO₃, which is about 3% of a permittivity of 100, and 30% of one of 1,000. Equivalent axes can differ by as much. Four cases were repeated whole on finer meshes, which moved their gaps by under 1%.", "In the first 63 repeats in Quantum ESPRESSO, with other potentials, PBEsol's 1/ε differed by a median 3%. Soft crystals differed more: KTaO₃'s permittivity was about 330 here and 2,500 there, and BaO's 109 and 75.", "A doped cell is one arrangement, and not an average over them. So the arrangement, and the cell's shape, can decide the sign of a change, and of a trend with the share.", "The learned potential slightly favours polar forms. Of the first 135 cells that were searched again from another seed, two ended lower, by 1 and 4 meV per formula unit. "], "doubts": ["Some of these results are doubtful; see the notes after them."], "static_permittivity_along_a_b_c": {"r²SCAN+rVV10": [50.0, 48.7, 20.0], "PBEsol": [55.0, 53.5, 21.1], "LDA": [44.5, 41.8, 20.3]}, "mean_static_permittivity": {"r²SCAN+rVV10": 39.6, "PBEsol": 43.2, "LDA": 35.5}, "principal_static_permittivities": {"r²SCAN+rVV10": [19.6, 46.0, 53.0], "PBEsol": [20.7, 50.0, 58.8], "LDA": [20.2, 40.2, 46.3]}, "optical_permittivity_along_a_b_c": {"PBEsol on the r²SCAN+rVV10 structure": [6.3, 6.01, 5.52], "PBEsol": [6.29, 6.0, 5.53], "LDA": [6.39, 6.06, 5.58]}, "along a (the most polarisable axis in PBEsol)": {"static_permittivity's_numerical_range": {"r²SCAN+rVV10": [49.0, 51.0], "PBEsol": [53.8, 56.4], "LDA": [43.8, 45.3]}, "permittivity_between_fields_of_±1_MV_per_cm": {"r²SCAN+rVV10": 50.0, "PBEsol": 54.6, "LDA": 44.2}, "polarisation_gained_in_each_field_uC_per_cm2": {"r²SCAN+rVV10": [4.48, 4.19], "PBEsol": [4.88, 4.6], "LDA": [3.87, 3.78]}, "energy_stored_in_each_field_J_per_cm3": {"r²SCAN+rVV10": [2.26, 2.07], "PBEsol": [2.44, 2.27], "LDA": [1.93, 1.87]}}, "soft_mode_along_a_b_c_per_cm": {"r²SCAN+rVV10": [129, 142, 390], "PBEsol": [119, 132, 325], "LDA": [130, 152, 393]}, "its_share_of_the_ions'_permittivity": {"r²SCAN+rVV10": [0.19, 0.16, 0.15], "PBEsol": [0.22, 0.19, 0.13], "LDA": [0.14, 0.14, 0.18]}, "the_cell's_lowest_and_highest_optical_vibration_per_cm": {"PBEsol": [60, 2888]}, "gap_eV": {"r²SCAN+rVV10": 2.52, "PBEsol": 2.13, "LDA": 2.1, "HSE06": 3.63, "dielectric-dependent hybrid": 3.63}, "dielectric-dependent_hybrid's_share_of_exact_exchange": 0.168, "space_group": {"r²SCAN+rVV10": "P1, whose arrangement is itself polar", "PBEsol": "P1, whose arrangement is itself polar", "LDA": "P1, whose arrangement is itself polar"}, "a_b_c_A": {"r²SCAN+rVV10": [3.78, 3.77, 9.504], "PBEsol": [3.778, 3.767, 9.545], "LDA": [3.74, 3.734, 9.451]}, "angles_deg": {"r²SCAN+rVV10": [90.1, 88.2, 91.1], "PBEsol": [90.3, 88.2, 91.3], "LDA": [90.2, 88.4, 91.4]}, "volume_per_formula_unit_A3": {"r²SCAN+rVV10": 33.84, "PBEsol": 33.93, "LDA": 32.97}, "mean_polar_shift_of_Ti_along_a_b_c_A": {"r²SCAN+rVV10": [0.005, -0.01, 0.04], "PBEsol": [0.007, -0.011, 0.038], "LDA": [0.007, -0.012, 0.038]}, "polarisation_of_the_ions'_shifts_by_formal_charges_uC_per_cm2": {"r²SCAN+rVV10": 25.9, "PBEsol": 26.1, "LDA": 26.6}, "what_explains_them_in_r²SCAN+rVV10": {"by_element": {"Ti": {"mean_bond_A": 1.936, "shortest_bond_A": 1.79, "coordination": 5.6, "largest_shift_A": 0.16, "mean_PBEsol_born_charge_along_a_b_c_e": [6.38, 5.97, 5.24]}, "B": {"mean_bond_A": 1.377, "shortest_bond_A": 1.352, "coordination": 3.0, "largest_shift_A": 1.12, "mean_PBEsol_born_charge_along_a_b_c_e": [2.07, 2.92, 3.23]}, "O": {"largest_shift_A": 0.42, "mean_PBEsol_born_charge_along_a_b_c_e": [-2.98, -2.85, -2.53]}, "H": {"mean_bond_A": 0.988, "shortest_bond_A": 0.988, "coordination": 1.0, "largest_shift_A": 0.72, "mean_PBEsol_born_charge_along_a_b_c_e": [0.97, 0.94, 0.54]}}, "framework's_bonds": {"ideal": 48, "lost": 3, "new": 0}, "valence_edge": {"over_the_mean_potential_at_the_oxygen_cores_eV": 122.51, "elements'_shares": {"O": 0.94, "Ti": 0.06}}, "conduction_edge": {"over_the_mean_potential_at_the_oxygen_cores_eV": 125.04, "elements'_shares": {"Ti": 0.97}}}, "changes": {"from": "anatase TiO₂, stress-free", "1000 over the mean static permittivity": {"r²SCAN+rVV10": 4.3, "PBEsol": 3.9, "LDA": 5.7, "methods_agree_on_the_sign": "yes"}, "the permittivity between fields of ±1 MV/cm along the most polarisable axis": {"r²SCAN+rVV10": -7.3, "PBEsol": -8.0, "LDA": -8.9, "methods_agree_on_the_sign": "yes"}, "the gap, in eV": {"r²SCAN+rVV10": -0.03, "PBEsol": -0.01, "LDA": -0.01, "HSE06": -0.06, "dielectric-dependent hybrid": 0.13, "methods_agree_on_the_sign": "no"}}, "r²SCAN+rVV10_structure": {"cell_A": [[3.744, 3.735, 0.054], [3.815, -3.806, 0.062], [-0.145, 0.01, -9.503]], "fractional_positions": {"Ti": "0.0224 0.4836 0.5099; 0.2431 0.2517 0.2374; 0.9966 0.9830 0.9945; 0.2542 0.7493 0.7441; 0.7283 0.2238 0.7493; 0.7574 0.7452 0.2528; 0.5005 0.4974 0.9959", "B": "0.5338 0.1609 0.4412", "O": "0.9998 0.4858 0.2873; 0.0021 0.4630 0.7012; 0.9770 0.9711 0.7915; 0.5517 0.0434 0.3092; 0.2606 0.2312 0.0387; 0.2891 0.2498 0.4546; 0.4745 0.0045 0.7397; 0.0282 0.9774 0.2102; 0.2496 0.7267 0.5436; 0.2299 0.7239 0.9585; 0.5093 0.5039 0.7907; 0.7276 0.2107 0.5323; 0.7324 0.7628 0.0467; 0.7334 0.6948 0.4594; 0.7599 0.2548 0.9595; 0.4929 0.5165 0.2068", "H": "0.5654 0.7046 0.5029"}}, "notes_on_the_results": {"doubts": ["In r²SCAN+rVV10, PBEsol and the LDA the cell is polar, so its permittivity may be a frozen ferroelectric's, and far from that at room temperature."]}, "run_times": ["a search with the learned potential PET-MAD (25 atoms): 190 s on 16 vCPUs (AMD EPYC).", "a search with the learned potential PET-MAD (25 atoms): 213 s on 32 vCPUs (AMD EPYC).", "PBEsol relaxation in VASP, 6 runs (25 atoms): 136 to 239 s each on 16 vCPUs (AMD EPYC, Intel Xeon).", "PBEsol forces on displaced atoms in VASP, 6 runs (25 atoms): 881 to 1,269 s each on 16 vCPUs (AMD EPYC, Intel Xeon).", "r²SCAN+rVV10 relaxation in VASP (25 atoms): 975 s on 16 vCPUs (AMD EPYC).", "PBEsol permittivity and Born charges by perturbation theory in VASP, 2 runs (25 atoms): 439 to 552 s each on 16 vCPUs (AMD EPYC).", "r²SCAN+rVV10 forces on displaced atoms in VASP, 7 runs (25 atoms): 392 to 1,050 s each on 16 vCPUs (AMD EPYC, Intel Xeon).", "r²SCAN+rVV10 relaxation under constant forces in VASP, 2 runs (25 atoms): 810 to 829 s each on 16 vCPUs (AMD EPYC).", "r²SCAN+rVV10 levels on a fine mesh in VASP (25 atoms): 411 s on 16 vCPUs (Intel Xeon).", "PBEsol relaxation under constant forces in VASP, 2 runs (25 atoms): 163 to 174 s each on 16 vCPUs (AMD EPYC).", "PBEsol levels on a fine mesh in VASP, 2 runs (25 atoms): 233 to 336 s each on 16 vCPUs (AMD EPYC, Intel Xeon).", "LDA relaxation in VASP (25 atoms): 294 s on 16 vCPUs (AMD EPYC).", "LDA forces on displaced atoms in VASP, 7 runs (25 atoms): 124 to 711 s each on 16 vCPUs (AMD EPYC, Intel Xeon).", "LDA permittivity and Born charges by perturbation theory in VASP (25 atoms): 624 s on 16 vCPUs (AMD EPYC).", "LDA relaxation under constant forces in VASP, 2 runs (25 atoms): 87 to 116 s each on 16 vCPUs (AMD EPYC, Intel Xeon).", "LDA levels on a fine mesh in VASP (25 atoms): 170 s on 16 vCPUs (Intel Xeon).", "HSE06 single point in VASP (25 atoms): 778 s on 32 vCPUs (AMD EPYC).", "dielectric-dependent hybrid single point in VASP (25 atoms): 678 s on 32 vCPUs (AMD EPYC)."]}